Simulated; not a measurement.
{"step": "WBr5* + AlH2* → WBr4* + AlH2Br*", "face": "W(110)", "about": "Part of a network of reactions for the thermal atomic layer deposition of W on itself. The slab was cut from the crystal at rev-vdW-DF2's lattice (a = 3.172 Å), and is 6.7 Å thick, with its lowest 50% of atoms held. In rev-vdW-DF2's tests of this slab with Cl, CO and an adatom, a finer k-mesh than the energies' moved an energy of adsorption by up to 0.04 eV (2.1%), a wider cell (where the site was the same) by 0.010 eV (0.5%), and more held layers by 0.02 eV (0.8%), where the percentages are of those energies' mean size.", "method": "Plane-wave PAW DFT in our DFT code. rev-vdW-DF2 made the structures and vibrations, from starts that learned potentials proposed, and r²SCAN+rVV10, optB88-vdW and RPBE are single points on those structures. optB88-vdW is close kin to rev-vdW-DF2, so their agreement shows little, and RPBE has no dispersion, so it binds large fragments too weakly. A star marks what is adsorbed. Each fragment is alone in its cell on a clean face, where a film that grows is crowded and rough. Energies are electronic, with no zero-point energy unless they say so. The slab is W64, with its lowest 32 atoms held, in a cell of 1.14 nm² by 25 Å, with a dipole correction. Its k-mesh is 3×3 for structures and 3×3 for energies, which are extrapolated from a Gaussian smearing of 0.2 eV. Each energy had a search for lower electronic states. rev-vdW-DF2's also tested for a magnet, and the other methods have spin only where it found one. Wavenumbers are with the slab held still, so by the reduced mass the stretch of a bond to one of its atoms is too low, by up to about half where that atom is much the lighter. Reactants and products are each at their lowest found, and apart, from runs that aren't among those timed here. For a metal complex that any cycle doses, a whole silane, H2, O2, O3 and N2O, that is only among the forms in which it lands from the gas. Atoms count as bonded within 1.22 times the sum of their covalent radii plus 0.1 Å, and hollows of different stacking aren't told apart.", "search": "The learned potential PET-MAD began 36 scans and 80 guesses with the bonds half made, and refined the lowest. Another learned potential climbed from 32 copies of the lowest tops. DFT tried 1 of the lowest paths, and a lower one may exist. Moves between sites and conformers are taken to be faster than the step. One calculator jumped between all these structures, which is the likely cause of any warning on its trajectory's energy.", "known_errors": ["Against 15 barriers of small molecules on Ru, Rh, Ir and NiAl, derived from measurements (three are those of functionals that match molecular beams, one of them RPBE), the mean absolute error was 0.41 eV (46% of the mean size) in rev-vdW-DF2, 0.50 (55%) in r²SCAN+rVV10, 0.35 (39%) in optB88-vdW and 0.16 (18%) in RPBE. On average rev-vdW-DF2 put the 7 from the gas 0.56 eV (77%) too low, the 5 splittings on the surface 0.29 eV (31%) too low and the 3 recombinations 0.28 eV (22%) too high. In rev-vdW-DF2, 29 differences between them of over 0.2 eV (0.87 on average) were 58% off, and 86% had the right sign. So rev-vdW-DF2 missed our pass mark (0.2 eV and 25%, with differences under 50% off and 85% right in sign). RPBE met it. Trends between faces are barely tested. No measured case had a halogen, a precursor or a large ligand, or was on Mo or a silicide.", "In all 26 whole reactions that were checked against tabulated enthalpies (of metal halides, carbonyls and RuO₄), all four methods put the way from the gaseous precursor to the film too far uphill, by a mean 1.6 to 1.9 eV a molecule (47% to 57% of the mean size). Their spread doesn't show this error, and how it's shared among the steps is unknown.", "A random 162 steps were searched again on PET-MAD alone, about three times as hard and from another seed. In rev-vdW-DF2 its top was over 0.1 eV lower (about 14% of a typical barrier) in 24, and that much higher in 11. Only 10 of the lower ones were converged saddles that lead to the products, and those were at most 0.5 eV lower.", "As a test of the program alone, VASP made r²SCAN+rVV10 single points on the same structures for 1099 steps of smaller fragments without spin. Its barriers differed from our DFT code's by a mean 0.004 eV (0.6% of their mean size), and by at most 0.03."], "outcome": "On the lowest proposed path DFT couldn't converge this step's saddle, so the barrier is only an estimate, which may be too high or too low. The top is no stationary point: DFT relaxed it with its reacting coordinates held where PET-MAD's path was highest, and with springs on any other bond within the adsorbate that was about to part. Its distances from the slab were held too, as a first relaxation slid away from that point or was otherwise unsound. ", "reaction_energy_eV": {"rev-vdW-DF2": -0.94, "r²SCAN+rVV10": -1.05, "optB88-vdW": -0.96, "RPBE": -1.13, "range": "0.19 eV, 19% of their mean size (0.11 eV without RPBE)", "signs": "agree"}, "in_rev-vdW-DF2": {"apart": {"WBr5*": "W to 4 W; Br to 3 W (×2); Br to 2 W; Br to 1 W", "AlH2*": "Al to 4 W; H to 1 W", "AlH2Br*": "Al to 3 W; H to 1 W (×2)", "WBr4*": "W to 4 W; Br to 1 W (×2); Br to 3 W (×2)"}, "at_the_top": {"bonds_to_the_slab_Å": {"Br3–W(s)": [2.65], "Br4–W(s)": [2.7, 2.93, 3.16], "Br5–W(s)": [2.7, 2.89, 2.9], "Al7–W(s)": [2.56, 2.72, 3.06, 3.06], "H8–W(s)": [1.81]}, "own_bonds_Å": {"W1–Br2": 2.39, "W1–Br3": 2.65, "W1–Br4": 2.56, "W1–Br5": 2.54, "W1–Br6": 2.47, "Al7–H8": 1.78, "Al7–H9": 1.59}, "bader_charge_e": -0.7, "bader_charges_e": {"W1": 1.34, "Br2": -0.39, "Br3": -0.49, "Br4": -0.48, "Br5": -0.48, "Br6": -0.44, "Al7": 1.52, "H8": -0.59, "H9": -0.68}, "work_function_eV": {"clean": 5.02, "with_it": 5.1}, "d_band_centre_of_the_bonded_atoms_when_clean_eV": 0.0, "moment_of_the_cell_μB": 2.13, "largest_move_of_a_slab_atom_Å": 0.09, "wavenumbers_cm-1": "30i 18 26 37 42 46 53 57 75 78 94 114 123 129 149 161 172 180 218 261 305 309 381 471 1146 1592 1878"}}, "notes": ["Past the top further bonds part, to give WBr4* + AlHBr* + H*, so the path doesn't end at the equation's products, and any backward rate follows only from detailed balance."], "run_times": ["a search for a fragment's poses with the learned potential PET-MAD (70 atoms): 844 s on 16 vCPUs (Intel Xeon).", "a search for a step's saddles with the learned potential PET-MAD (73 atoms): 2,252 s on 16 vCPUs (Intel Xeon).", "rev-vdW-DF2 search for a saddle and its ends in our DFT code, with the learned potential PET-MAD choosing the steps, 2 runs (73 atoms): 3,822 to 19,275 s each on 16 vCPUs (AMD EPYC).", "rev-vdW-DF2 relaxation of a slab in our DFT code (64 atoms): 78 s on 16 vCPUs (Intel Xeon).", "rev-vdW-DF2 single point on a slab in our DFT code, with a search for lower electronic states, 3 runs (64 to 73 atoms): 122 to 501 s each on 16 vCPUs (AMD EPYC, Intel Xeon).", "r²SCAN+rVV10 single point on a slab in our DFT code, with a search for lower electronic states, 2 runs (64 to 73 atoms): 151 to 1,194 s each on 16 vCPUs (AMD EPYC, Intel Xeon).", "optB88-vdW single point on a slab in our DFT code, with a search for lower electronic states, 2 runs (64 to 73 atoms): 45 to 434 s each on 16 vCPUs (AMD EPYC, Intel Xeon).", "RPBE single point on a slab in our DFT code, with a search for lower electronic states, 2 runs (64 to 73 atoms): 29 to 165 s each on 16 vCPUs (AMD EPYC).", "searches for saddles and their ends with a learned potential, and not DFT (73 atoms): 38 s on one shared H100.", "rev-vdW-DF2 relaxation of a held top in our DFT code, with the learned potential PET-MAD choosing the steps (73 atoms): 449 s on 16 vCPUs (Intel Xeon).", "rev-vdW-DF2 force constants of an adsorbate by finite differences in our DFT code, 2 runs (73 atoms): 1,450 to 2,622 s each on 16 vCPUs (AMD EPYC, Intel Xeon)."]}